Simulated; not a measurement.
{"material": "amorphous SiO₂/largely crystalline HfO₂ with an oxide layer of 75% Rb and 25% Ti", "family": "dipole layers between amorphous silica and largely crystalline hafnia", "design": {"dopant": "Ti", "codopant": "Rb", "share": 75}, "added_cations_1e14_per_cm2": {"Rb": 5.44, "Ti": 1.81}, "method": "Learned potentials made this structure. NEP89 quenched the two films, and PET-MAD relaxed them, and then, with every mass set to 25 u, melted the middle of the stack at 5000 K, held it at 3200 K for 4.5 ps, cooled it to 1400 K in 9 ps and then to 100 K, and relaxed it. r²SCAN at 500 eV (PAW, Γ point, dipole correction) then relaxed it for up to 12 steps, towards 0.12 eV/Å. Atoms tagged 0 stayed where the potentials put them, and those tagged 2 moved as one body. The undoped stacks' and crystalline oxides' values were calculated beforehand in the DFT code, with the same PAW files. A threshold shift is the vacuum step of a blank, which is the same stack with a layer of HfO₂, less this stack's.", "check_against_measurements": "This method missed its check: for six elements, differences between mean shifts were 0.32 V off, where 0.25 was allowed and predicting no change gives 0.44. That supports a large change's direction, and not its size. The other quantities are unchecked. No measured shift was compared for Rb. Measured with Ti alone, in other stacks: about +0.25 V for 1 nm of its oxide (Maeng et al., Applied Physics Letters 96, 082905, 2010).", "limits": "There is no silicon channel, gate metal or fixed charge, and the layer was put at the interface by hand. The potentials have no explicit long-range electrostatics. PET-MAD's energies favour large dipoles more than r²SCAN's do, so it probably exaggerates differences between layers. The slab's free faces can set its gap. The melt's height is fixed by an assumed volume for each oxide, which the added thickness mostly repeats.", "note": "This is one small glass. Its step scatters from glass to glass by 0.6 to 1.2 V, depending on the layer, so only the mean of many is a prediction. A state's shares are as the DFT code divides it among the atoms, and another division would give other shares.", "zero_of_the_shifts": "The blank only adds HfO₂ to HfO₂, which should shift nothing, yet its vacuum step lies 0.26 ± 0.05 V from that of the stack with no layer, for an unknown cause. So the zero of these shifts is unsure by about that much, and those from the blank were mostly more negative than the measured ones.", "threshold_shift_of_all_cells_V": {"mean": -1.564, "standard_error": 0.106, "cells": 126, "mean_from_the_stack_with_no_layer": -1.302}, "r2SCAN": {"vacuum_step_hafnia_less_silica_eV": 0.281, "slab_gap_eV": 3.108, "highest_filled_state_shares": {"O": 0.96, "Si": 0.0, "Hf": 0.03, "Rb": 0.0, "Ti": 0.01}, "lowest_empty_state_shares": {"O": 0.56, "Si": 0.41, "Hf": 0.0, "Rb": 0.03, "Ti": 0.0}, "threshold_shift_V": -1.372, "largest_force_left_eV_per_angstrom": 0.104, "dopants": {"Rb": {"effective_coordination_number": 5.35, "oxygen_bond_angstrom": 2.877, "share_of_its_oxygens_on_Si": 0.44, "share_of_its_oxygens_on_Hf": 0.7}, "Ti": {"effective_coordination_number": 4.04, "oxygen_bond_angstrom": 1.862, "share_of_its_oxygens_on_Si": 0.2, "share_of_its_oxygens_on_Hf": 0.7}}, "Si_O_Si_bridges": 44, "oxygens_on_one_Si": 8, "O_O_bonds": 0}, "structure_from_the_learned_potentials": {"cell_angstrom": [10.5, 10.5, 29.0], "elements": "O O O Si O O Si Si O O O O O O Si O O Si Si O O O Si O O Si Si Si Si O O O Si Si O O O O O O O O O Si O Si O O O O O O Si Si Si O Si O Si O Si O O Si O Si Si O O O O O O O Hf Hf O O O Hf O O O Hf O Hf Hf O O O O Hf O Hf O O Hf O Hf O Hf O O Hf O Hf O O O O O O Hf O O O O Hf Hf Hf O O O O O Hf O Hf O O O Hf Hf Hf O O Hf O Hf O O O O O O O Rb O Rb O O Rb Rb Ti O Ti O Rb Rb", "tags": "010101000100110001111001111100000010100001110011001100111000000011110011212111122111122221111111211112222122122221112211222111121211211221221121111111111111111", "positions_angstrom": [[1.491, 1.993, 8.657], [2.332, 4.162, 10.266], [9.067, 2.102, 5.151], [9.887, 1.352, 14.649], [9.126, 8.83, 7.308], [5.051, 8.009, 12.544], [10.117, 4.784, 8.032], [3.852, 3.66, 6.32], [1.049, 8.034, 7.375], [5.488, 8.582, 9.837], [8.272, 7.332, 5.308], [5.706, 0.946, 7.878], [7.382, 2.476, 9.134], [0.299, 10.133, 8.816], [5.2, 6.271, 6.934], [8.322, 10.027, 5.113], [3.523, 3.583, 7.88], [0.752, 0.921, 9.639], [1.712, 4.804, 11.66], [0.294, 4.012, 12.002], [9.376, 0.254, 13.456], [2.605, 4.09, 5.407], [10.39, 8.672, 8.311], [1.757, 0.507, 10.831], [9.111, 5.993, 11.417], [8.38, 1.973, 10.301], [9.347, 9.102, 13.447], [9.525, 4.433, 11.118], [1.323, 4.971, 5.782], [8.034, 4.657, 5.504], [4.728, 7.453, 5.928], [4.507, 6.543, 8.382], [7.152, 0.854, 8.629], [3.943, 8.838, 6.224], [3.275, 8.026, 10.403], [4.949, 4.838, 6.23], [10.018, 4.543, 9.586], [9.481, 3.463, 7.328], [6.614, 1.457, 5.432], [8.233, 0.871, 7.41], [0.058, 4.29, 5.042], [7.694, 0.384, 10.118], [3.179, 1.939, 12.583], [4.154, 8.008, 9.023], [1.112, 4.947, 7.41], [1.286, 8.006, 5.763], [9.948, 1.676, 10.237], [3.746, 1.993, 10.006], [4.82, 10.1, 5.798], [6.773, 6.34, 7.195], [8.345, 3.308, 11.313], [10.168, 7.686, 9.587], [9.26, 3.594, 5.711], [5.319, 1.043, 6.287], [2.745, 2.978, 9.173], [7.811, 8.573, 13.559], [3.231, 1.073, 11.275], [9.29, 6.03, 7.393], [9.034, 8.709, 5.684], [0.013, 8.662, 5.034], [8.076, 6.075, 6.312], [2.578, 8.879, 5.374], [1.52, 6.485, 5.285], [8.101, 0.973, 5.787], [4.251, 10.325, 11.482], [4.551, 8.764, 11.24], [10.282, 7.171, 11.121], [1.179, 6.352, 11.403], [3.565, 8.89, 7.803], [4.25, 2.17, 5.891], [8.777, 2.496, 14.939], [9.99, 0.482, 16.003], [6.771, 5.334, 23.259], [0.873, 1.9, 14.291], [4.059, 5.572, 23.359], [4.782, 8.838, 19.537], [6.801, 5.834, 13.258], [8.095, 7.361, 19.052], [7.805, 5.278, 17.711], [4.176, 1.669, 23.398], [8.083, 0.22, 23.401], [10.229, 8.551, 14.692], [2.509, 3.526, 16.229], [9.421, 8.715, 19.74], [10.314, 4.297, 16.423], [6.841, 7.262, 22.573], [1.277, 3.528, 21.79], [5.138, 7.284, 23.792], [10.357, 3.452, 23.378], [0.172, 1.9, 21.19], [2.141, 5.758, 18.003], [1.192, 3.854, 17.805], [0.359, 10.229, 20.1], [9.8, 1.398, 19.248], [8.158, 1.284, 20.923], [5.022, 3.422, 20.016], [9.434, 9.042, 23.194], [0.129, 7.14, 20.138], [3.898, 5.095, 19.548], [8.978, 10.134, 18.376], [6.3, 2.038, 19.296], [7.9, 8.02, 23.966], [8.186, 6.144, 21.428], [9.049, 5.071, 22.953], [5.566, 1.918, 21.966], [2.547, 2.938, 14.241], [2.59, 2.078, 22.317], [4.77, 5.359, 21.544], [0.859, 1.882, 18.179], [2.205, 4.984, 22.796], [2.854, 10.461, 23.558], [8.358, 8.975, 21.484], [6.261, 3.84, 21.811], [5.1, 1.855, 17.716], [3.262, 9.582, 21.207], [5.166, 6.843, 19.189], [10.132, 6.731, 23.439], [4.049, 8.898, 23.028], [6.599, 7.142, 17.482], [8.473, 3.549, 16.842], [4.506, 3.619, 23.873], [5.367, 10.479, 23.519], [7.894, 3.259, 22.857], [5.865, 8.952, 17.905], [0.273, 8.209, 17.805], [8.724, 5.371, 19.6], [7.443, 3.912, 20.205], [9.261, 1.763, 22.736], [4.549, 4.699, 17.66], [0.082, 0.314, 23.346], [3.111, 8.83, 18.481], [9.598, 9.124, 16.58], [6.703, 0.079, 21.893], [1.786, 7.438, 18.896], [2.15, 3.924, 19.914], [2.752, 7.312, 23.254], [1.563, 0.182, 21.825], [5.862, 0.195, 19.955], [1.169, 6.789, 22.047], [5.674, 8.733, 21.625], [6.553, 3.557, 16.068], [10.335, 4.98, 21.358], [0.711, 8.758, 22.162], [2.678, 6.677, 20.53], [4.321, 2.376, 14.952], [9.807, 3.805, 18.876], [9.465, 5.835, 14.41], [5.716, 7.116, 15.542], [2.574, 0.391, 16.809], [8.004, 8.082, 16.384], [2.557, 4.649, 13.023], [3.042, 6.464, 15.452], [6.155, 5.498, 10.556], [4.839, 3.261, 16.579], [8.012, 2.048, 18.127], [6.361, 7.368, 13.837], [10.022, 8.419, 12.092], [6.436, 2.971, 13.409], [6.567, 0.191, 15.946]]}, "structure_after_r2SCAN": {"cell_angstrom": [10.5, 10.5, 29.0], "elements": "O O O Si O O Si Si O O O O O O Si O O Si Si O O O Si O O Si Si Si Si O O O Si Si O O O O O O O O O Si O Si O O O O O O Si Si Si O Si O Si O Si O O Si O Si Si O O O O O O O Hf Hf O O O Hf O O O Hf O Hf Hf O O O O Hf O Hf O O Hf O Hf O Hf O O Hf O Hf O O O O O O Hf O O O O Hf Hf Hf O O O O O Hf O Hf O O O Hf Hf Hf O O Hf O Hf O O O O O O O Rb O Rb O O Rb Rb Ti O Ti O Rb Rb", "tags": "010101000100110001111001111100000010100001110011001100111000000011110011212111122111122221111111211112222122122221112211222111121211211221221121111111111111111", "positions_angstrom": [[1.491, 1.993, 8.657], [2.347, 4.168, 10.226], [9.067, 2.102, 5.151], [9.637, 1.35, 14.42], [9.126, 8.83, 7.308], [5.139, 7.991, 12.513], [10.117, 4.784, 8.032], [3.852, 3.66, 6.32], [1.049, 8.034, 7.375], [5.49, 8.647, 9.807], [8.272, 7.332, 5.308], [5.706, 0.946, 7.878], [7.406, 2.458, 9.139], [0.248, 10.154, 8.744], [5.2, 6.271, 6.934], [8.322, 10.027, 5.113], [3.523, 3.583, 7.88], [0.744, 0.898, 9.601], [1.726, 4.803, 11.612], [0.327, 3.983, 11.971], [9.401, 0.356, 13.079], [2.605, 4.09, 5.407], [10.39, 8.672, 8.311], [1.777, 0.343, 10.694], [9.141, 5.96, 11.387], [8.396, 1.936, 10.318], [9.255, 9.217, 13.232], [9.538, 4.392, 11.11], [1.323, 4.971, 5.782], [8.034, 4.657, 5.504], [4.728, 7.453, 5.928], [4.507, 6.543, 8.382], [7.152, 0.854, 8.629], [3.943, 8.838, 6.224], [3.311, 8.029, 10.421], [4.949, 4.838, 6.23], [10.023, 4.515, 9.576], [9.481, 3.463, 7.328], [6.614, 1.457, 5.432], [8.233, 0.871, 7.41], [0.058, 4.29, 5.042], [7.697, 0.362, 10.108], [2.858, 1.924, 12.459], [4.162, 8.018, 9.033], [1.112, 4.947, 7.41], [1.286, 8.006, 5.763], [9.967, 1.664, 10.228], [3.738, 1.953, 9.99], [4.82, 10.1, 5.798], [6.773, 6.34, 7.195], [8.364, 3.276, 11.315], [10.161, 7.64, 9.531], [9.26, 3.594, 5.711], [5.319, 1.043, 6.287], [2.754, 2.96, 9.171], [7.7, 8.827, 13.322], [3.168, 1.014, 11.228], [9.29, 6.03, 7.393], [9.034, 8.709, 5.684], [0.013, 8.662, 5.034], [8.076, 6.075, 6.312], [2.578, 8.879, 5.374], [1.52, 6.485, 5.285], [8.101, 0.973, 5.787], [4.24, 10.334, 11.536], [4.593, 8.779, 11.268], [10.287, 7.152, 11.074], [1.188, 6.346, 11.345], [3.565, 8.89, 7.803], [4.25, 2.17, 5.891], [8.604, 2.59, 14.545], [9.267, 0.4, 15.686], [6.354, 5.253, 22.904], [0.709, 1.784, 14.401], [3.642, 5.49, 23.004], [4.418, 8.794, 19.174], [6.988, 5.959, 13.381], [7.71, 7.262, 18.64], [7.534, 5.169, 17.372], [3.759, 1.587, 23.043], [7.666, 0.138, 23.046], [10.07, 8.649, 14.523], [2.394, 3.481, 16.121], [8.995, 8.601, 19.402], [10.094, 4.237, 16.166], [6.424, 7.18, 22.217], [0.86, 3.446, 21.435], [4.721, 7.203, 23.437], [9.94, 3.37, 23.023], [-0.233, 1.804, 20.827], [1.88, 5.678, 17.683], [0.893, 3.729, 17.576], [-0.054, 10.118, 19.724], [9.414, 1.282, 18.896], [7.744, 1.21, 20.559], [4.646, 3.379, 19.634], [9.017, 8.96, 22.839], [-0.302, 7.006, 19.752], [3.561, 5.081, 19.205], [8.505, 10.003, 18.045], [5.99, 1.99, 18.992], [7.483, 7.938, 23.61], [7.769, 6.063, 21.073], [8.632, 4.99, 22.598], [5.15, 1.837, 21.61], [2.326, 2.921, 14.143], [2.173, 1.997, 21.962], [4.353, 5.277, 21.189], [0.473, 1.751, 17.807], [1.788, 4.903, 22.441], [2.437, 10.379, 23.203], [7.942, 8.894, 21.128], [5.844, 3.759, 21.456], [4.794, 1.875, 17.402], [2.85, 9.525, 20.843], [4.83, 6.793, 19.013], [9.716, 6.65, 23.083], [3.632, 8.817, 22.673], [6.058, 6.824, 17.224], [8.222, 3.474, 16.525], [4.09, 3.537, 23.518], [4.95, 10.398, 23.164], [7.477, 3.177, 22.502], [5.511, 8.754, 17.538], [-0.162, 8.119, 17.404], [8.401, 5.292, 19.284], [7.07, 3.827, 19.862], [8.844, 1.682, 22.38], [4.535, 4.926, 17.32], [-0.335, 0.232, 22.991], [2.736, 8.699, 18.108], [9.024, 8.995, 16.274], [6.286, -0.003, 21.538], [1.369, 7.352, 18.521], [1.783, 3.853, 19.572], [2.336, 7.23, 22.899], [1.146, 0.101, 21.47], [5.477, 0.124, 19.579], [0.752, 6.708, 21.692], [5.257, 8.651, 21.27], [6.308, 3.485, 15.763], [9.92, 4.89, 20.997], [0.294, 8.676, 21.806], [2.252, 6.613, 20.169], [4.126, 2.391, 14.696], [9.467, 3.688, 18.563], [9.566, 5.917, 14.297], [5.228, 6.952, 15.337], [2.211, 0.263, 16.483], [7.547, 7.749, 15.777], [2.548, 4.673, 12.981], [2.644, 6.669, 15.123], [6.413, 5.988, 10.7], [4.598, 3.316, 16.327], [7.664, 1.973, 17.787], [6.454, 7.432, 14.039], [10.002, 8.433, 11.967], [6.175, 3.244, 13.144], [6.139, 0.247, 15.607]]}, "run_times": ["melt and quench of 2 cells with the learned potential PET-MAD, 64 runs (159 atoms): 2,963 to 5,869 s each on 4 vCPUs (AMD EPYC, Intel Xeon).", "r²SCAN relaxation, 126 runs (159 atoms): 98 to 1,283 s each on 16 vCPUs (AMD EPYC, Intel Xeon).", "HSE06 single point, 4 runs (159 atoms): 597 to 708 s each on 16 vCPUs (AMD EPYC)."]}